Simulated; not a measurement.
{"formula": "FePd4CuGa2", "space_group": "P4/mmm", "property": "magnetic ground state among collinear orders", "method": {"name": "r²SCAN", "program": "dft", "known_error": "On metals of V to Ni other than oxides and halides in our tests, it told rightly whether a magnet has a net moment or is an antiferromagnet in 82 of 96, made strong magnets' net moments 14% too large on average, and gave moments to 13 of 22 that have no magnetic order. Its competing phases and elements may have used any of our builds. Put on one zero, their energies agreed within 0.13 meV per atom in nine of ten, but about one magnetic run in fifty ended in another state."}, "notes": ["The moments are spins alone, and a site's is that within a sphere whose radius is about 0.4 of its atom's shortest bond.", "r²SCAN puts the magnetic metals Cr, Fe and Co too low in energy beside many of their compounds, so one that has been made can seem unstable, most of all where that element is among its competing phases.", "Plain r²SCAN's moments in the antiferromagnetic metals that we tested were about right where the measured ones are large, but 1 to 2 μB too high where those are about 2 μB or less. Plain r²SCAN also gives moments, small or large, to many metals that have no magnetic order."], "caution": "Some of these results are doubtful; see the notes after them.", "structure": {"cell": {"a": 4.433, "c": 5.668}, "sites": [["Fe", "1a", 0, 0, 0], ["Pd", "4i", 0, 0.5, 0.2485], ["Cu", "1d", 0.5, 0.5, 0.5], ["Ga", "1b", 0, 0, 0.5], ["Ga", "1c", 0.5, 0.5, 0]], "relaxed_in": "r²SCAN", "starting_structure": "a calculated one from the Open Quantum Materials Database"}, "values": {"magnetic_order": "antiferromagnetic", "kind_of_order_is_decided_in_this_method": false, "net_moment_μB_per_formula_unit": 0.0, "site_moments_μB": {"Fe": [3.23, -3.23], "Pd": [0.07, -0.07]}, "list_of_orders": [{"order": "parallel spins", "energy_meV_per_magnetic_atom": 0}, {"order": "spins opposed in none of the Fe–Fe pairs at 4.43 Å and half at 5.67 Å", "energy_meV_per_magnetic_atom": 21}, {"order": "the ground state's order (spins opposed in none of the Fe–Fe pairs at 4.43 Å and all at 5.67 Å)", "energy_meV_per_magnetic_atom": 23}, {"order": "spins opposed in half of the Fe–Fe pairs at 4.43 Å and all at 5.67 Å", "energy_meV_per_magnetic_atom": 26}, {"order": "spins opposed in all of the Fe–Fe pairs at 4.43 Å and all at 5.67 Å", "energy_meV_per_magnetic_atom": 62}]}, "ground_state": {"method": "r²SCAN", "program": "dft", "energy_above_hull_meV_per_atom": 61}, "notes_on_the_results": {"notes": ["By their coarse meshes of k-points, the list's energies can be several meV off.", "In a separate calculation of its elastic constants at 0 K, a strain lowered the structure's energy, so it came out mechanically unstable. These values are for it undistorted.", "The magnetic order is undecided, since the lowest states are too close to rank with confidence. One of them has a net moment of 3.4 μB per formula unit, and the values are for another. Spins are parallel out to 4.43 Å, and opposed in all of the Fe–Fe pairs at 5.67 Å and in none at 6.27 Å. The spins form alternating (001) layers, 5.7 Å apart.", "This is the lowest state found from eight collinear starts. The list's distances and energies, per Fe, are from rougher runs with fewer k-points, on the structure relaxed from parallel spins. With the full k-points, and relaxed only where that promised a gain, this state lies 2.0 meV per Fe below parallel spins. Relaxing this order promised next to no gain, so its structure is the one to which the parallel start relaxed. The list leaves out further states, from +64 up."]}}